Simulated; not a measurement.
{"formula": "ZnCr2Te4", "space_group": "Fd-3m", "property": "lattice thermal conductivity", "of": {"temperature_K": 300}, "method": {"name": "the phonons' Boltzmann equation with three-phonon, four-phonon and isotope scattering but none by electrons or spins, and wave-like tunnelling between branches, on forces from r²SCAN+rVV10", "program": "The DFT code, phono3py 4.13 and FourPhonon 1.3, with our own scripts for the force constants", "known_error": "In our test of r²SCAN near 300 K on 44 crystals that are bonded in three dimensions, it lay typically 13% above single crystals' measured values and 50% above polycrystals', and one in ten was off by a factor of 2. None of those was a metal or a magnet, or held hydrogen."}, "notes": ["The crystal is taken as perfectly ordered, and any mixing of its elements on one kind of site, as in a solid solution, would usually lower the conductivity, and greatly if their masses differ widely.", "The conductivity is a mean over directions, for the perfect lattice as it is at 0 K, whether or not that survives to this temperature.", "The force constants were fitted to the forces in 44 randomly displaced supercells, without the long-range forces of Born charges, which need a gap.", "The forces are those of the ferromagnetic state that was calculated, at 0 K. Heat that the spins carry is left out, and so is their scattering of phonons. That scattering would lower the lattice's part, above all where the spins are disordered.", "The strongest bonds set the cubic forces' share, which says little of a loosely held atom.", "The carriers' medians are weighted by the heat that each mode carries, and that of the free path needn't be the product of the other two. These medians follow whichever modes still carry the heat, so more scattering can raise them.", "Branches are counted from the lowest at each wavevector.", "The phonons' mesh has 729 wavevectors, and a listed mode's share of the heat is that of all its equivalent wavevectors together. The modes nearest Γ also stand for the longer waves that the mesh misses, so their shares, and those of the lowest frequencies, depend on the mesh.", "Tunnelling between branches is in the conductivity, and is left out of the shares of the heat and of the medians.", "The heat capacity and the diffusivity too are the vibrations' alone.", "The supercells' electrons are smeared by 0.2 eV, which weakens any anomaly that comes from the Fermi surface.", "Wavevectors q are in the reciprocal axes of the conventional cell.", "The values leave out spin–orbit coupling.", "The remaining notes are on the crystal's structure and ground state.", "r²SCAN+rVV10 can give a metal moments that are too large, or that the real one lacks, and can choose the wrong order."], "caution": "The crystal's structure or ground state is in some doubt; see the notes after the results.", "values": {"conductivity_W_per_m_K": 9.8, "isotopically_pure_conductivity_W_per_m_K": 10, "conductivity_in_100_nm_grains_W_per_m_K": 4.2, "frequency_below_which_heat_is_carried_in_100_nm_grains_cm-1": {"50%": 51, "90%": 95}, "percent_of_heat_by_the_lowest_three_branches_in_100_nm_grains": 64, "lattice_thermal_diffusivity_mm2_per_s": 6.5, "isochoric_heat_capacity_MJ_per_m3_K": 1.52, "heat_carriers": {"median_free_path_nm": 140, "median_speed_km_per_s": 2.0, "median_lifetime_ps": 58, "percent_of_heat_capacity_that_carries_half_the_heat": 0.9}, "frequency_below_which_heat_is_carried_cm-1": {"50%": 38, "90%": 79}, "percent_of_heat_by_frequency_cm-1": {"0 to 20": 14, "20 to 30": 24, "30 to 40": 13, "40 to 50": 19, "50 to 60": 10, "60 to 70": 5, "70 to 80": 6, "80 to 90": 4, "90 to 100": 2, "over 100": 4}, "percent_of_heat_by_branch": {"1": 24, "2": 30, "3": 28, "4": 2, "5": 2, "6": 3, "7 to 42": 11}, "modes_that_carry_the_most_heat": [{"branch": 3, "at": "q = (1/9, 1/9, 1/9)", "equivalent_wavevectors": 8, "frequency_cm-1": 23, "speed_km_per_s": 4.0, "lifetime_ps": 220, "percent_of_heat": 8.4}, {"branch": 3, "at": "q = (1/3, 1/9, 1/9)", "equivalent_wavevectors": 24, "frequency_cm-1": 42, "speed_km_per_s": 3.6, "lifetime_ps": 65, "percent_of_heat": 4.2}, {"branch": 2, "at": "q = (2/9, 0, 0)", "equivalent_wavevectors": 6, "frequency_cm-1": 15, "speed_km_per_s": 2.2, "lifetime_ps": 480, "percent_of_heat": 3.8}, {"branch": 1, "at": "q = (2/9, 0, 0)", "equivalent_wavevectors": 6, "frequency_cm-1": 15, "speed_km_per_s": 2.2, "lifetime_ps": 480, "percent_of_heat": 3.8}, {"branch": 2, "at": "q = (1/3, 1/9, 1/9)", "equivalent_wavevectors": 24, "frequency_cm-1": 23, "speed_km_per_s": 2.0, "lifetime_ps": 150, "percent_of_heat": 3.1}, {"branch": 3, "at": "q = (2/9, 2/9, 0)", "equivalent_wavevectors": 12, "frequency_cm-1": 36, "speed_km_per_s": 3.7, "lifetime_ps": 81, "percent_of_heat": 3.0}, {"branch": 3, "at": "q = (2/9, 0, 0)", "equivalent_wavevectors": 6, "frequency_cm-1": 25, "speed_km_per_s": 3.7, "lifetime_ps": 130, "percent_of_heat": 3.0}, {"branch": 2, "at": "q = (2/9, 2/9, 0)", "equivalent_wavevectors": 12, "frequency_cm-1": 21, "speed_km_per_s": 2.2, "lifetime_ps": 210, "percent_of_heat": 2.9}], "heat_capacity_weighted_anharmonic_linewidth_percent_of_frequency": 0.61, "cubic_forces_at_classical_thermal_displacements_percent_of_harmonic": 18, "four_phonon_percent_of_heat_carrying_phonons_scattering": 6, "tunnelling_percent_of_conductivity": 2}, "structure": {"origin_choice": 2, "cell": {"a": 11.343}, "sites": [["Zn", "8a", 0.125, 0.125, 0.125], ["Cr", "16d", 0.5, 0.5, 0.5], ["Te", "32e", 0.2592, 0.2592, 0.2592]], "relaxed_in": "r²SCAN+rVV10", "starting_structure": "a calculated one, made by putting other elements into a structure from the Materials Project or the Crystallography Open Database and relaxing it with the learned potential PET-OMat"}, "ground_state": {"method": "r²SCAN+rVV10", "program": "dft", "energy_above_hull_meV_per_atom": 0, "magnetic_order": "ferromagnetic"}, "notes_on_the_results": {"notes": ["In r²SCAN+rVV10 the crystal has no gap, or one of under 0.1 eV. Heat that electrons carry, which is most of a good metal's, is left out, and so is their scattering of phonons. In our test, InAs, InSb and black phosphorus, whose calculated gaps are under 0.1 eV, came within 13% of their measured conductivities. Cu, TiC and θ-TaN came within 15% of the lattice's part in published calculations that have that scattering, but W was 4 times as high. Al was about 2 to 3.5 times as high as published even without it. TiN, HfN, TaC and NbC, which were checked for their high values, were 4 to 9 times as high as published lattice parts.", "The conductivity would be 7% higher without four-phonon scattering, and 1% lower in the relaxation-time approximation.", "Our own correction for the longest sound waves, which phono3py's mesh samples poorly, gives 12% of the conductivity.", "The grains' walls are taken to scatter every phonon. The conductivity in grains includes 0.15 W/(m K) of tunnelling, which was calculated again with the walls' scattering added to the modes' widths.", "By the fitted force constants, the lowest optical mode at Γ is 72 cm⁻¹, with 82% of its kinetic energy on Te and 18% on Cr; and the lowest mode of the waves that double the cell, at L, is 41 cm⁻¹, moving the atoms mostly across the wavevector, with 79% of its kinetic energy on Te and 16% on Cr. A mode can be low because its atoms are heavy, so these shares needn't show which atom is held most loosely.", "A separate calculation of its harmonic spectrum, by frozen waves, found no imaginary mode at its own wavevectors.", "The remaining notes are on the crystal's structure and ground state.", "The ground state's bands, in r²SCAN+rVV10, touch or overlap only slightly, and that functional can close a real gap.", "Spin–orbit coupling takes the ground state's density of states at the Fermi level from 0.02 to 0.11 per eV per atom."]}, "run_times": {"this_property": ["Drawing of randomly displaced supercells: 1 s on 4 vCPUs (AMD EPYC).", "r²SCAN+rVV10 single point, 48 runs (spin-polarised): from 46 s (42 atoms, 18 k-points) to 3.0 min (70 atoms, 30 k-points) on 16 vCPUs (AMD EPYC), summing to 72 min.", "phono3py and FourPhonon, phonon Boltzmann transport with three-phonon scattering and randomly sampled four-phonon processes, after a fit of force constants to given forces (14 atoms, 729 three-phonon q-points): 1.7 min on 16 vCPUs (AMD EPYC).", "Together these used 20 vCPU-hours."]}}